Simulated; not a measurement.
{"formula": "BaSnF4", "space_group": "P4/nmm", "property": "point defect", "of": {"defect": "F vacancy", "site": ["F", "2c", 0.25, 0.25, 0.8116]}, "method": {"name": "r²SCAN+rVV10 supercell at one k-point, searched from several starting structures in PBEsol, corrected for its size, and set against HSE06's band edges", "program": "VASP 6.6.1, with our DFT code for the band edges and the permittivity, and pydefect 0.10.1 for the correction", "known_error": "Seven anion vacancies' levels were 0.6 eV from measured ones on average; formation energies were 0.5 eV off for Schottky and Frenkel pairs, nearly all in halides, and a like calculation of neutral oxygen vacancies was 0.8 eV off."}, "notes": ["The remaining notes are on the crystal's structure and ground state.", "The gap of a halide in r²SCAN+rVV10 is typically 25 to 35% too narrow, by our tests."], "caution": "Some of these results are doubtful; see the notes after them.", "structure": {"origin_choice": 2, "cell": {"a": 4.307, "c": 10.822}, "sites": [["Ba", "2c", 0.25, 0.25, 0.1367], ["Sn", "2c", 0.25, 0.25, 0.6199], ["F", "2a", 0.75, 0.25, 0], ["F", "2c", 0.25, 0.25, 0.8116], ["F", "4f", 0.75, 0.25, 0.3186]], "relaxed_in": "r²SCAN+rVV10", "starting_structure": "a calculated one from the Materials Project"}, "values": {"host_band_gap_eV": 4.4, "stable_charges": [1, 0, -1], "transition_levels": [{"charges": "+1/0", "above_valence_band_eV": 3.5, "below_conduction_band_eV": 0.91}, {"charges": "0/-1", "above_valence_band_eV": 4.22, "below_conduction_band_eV": 0.18}], "formation_energy_with_fermi_level_at_valence_band_top_eV": {"+1": -2.12, "0": 1.38, "-1": 5.6}, "formation_energy_with_fermi_level_in_mid_gap_eV": 0.08, "growth_for_these_energies": {"favours_the_defect": "most", "chemical_potentials_from_elements_at_0_K_eV": {"F": -3.83}, "in_equilibrium_with": ["elemental Sn", "solid BaF₂ from the Materials Project"]}, "opposite_growth": {"chemical_potentials_from_elements_at_0_K_eV": {"F": -3.53}, "in_equilibrium_with": ["solid BaSnF₆ from the Materials Project"], "adds_to_formation_energy_eV": 0.3}, "unpaired_electrons": {"+1": 0, "0": 1, "-1": 0}, "capture_of_a_carrier": {"charge_before": 0, "captures": "hole", "zero_phonon_line_eV": 3.5, "relaxation_energy_eV": 1.3, "mean_phonon_energy_meV": null, "huang_rhys_factor": null, "classical_barrier_to_nonradiative_capture_eV": null, "emission_peak_if_radiative_eV": 2.2, "emission_width_at_300_K_eV": 0.64}}, "ground_state": {"method": "r²SCAN+rVV10", "program": "our DFT code", "energy_above_hull_meV_per_atom": 0, "magnetic_order": "none"}, "notes_on_the_results": {"notes": ["Charges from +1 to −1 were calculated, in a supercell of 60 atoms whose images lie 9.6 Å apart. There, at one mean-value k-point, away from Γ, VASP relaxed seven defect structures with PBEsol, and then, with r²SCAN+rVV10, the best at each charge that the defect held. A relaxation stops, often at its first step in the second functional, once it is predicted to gain under 4 meV more in the first or 8 meV in the second, and that gain is counted. One that runs out of steps may have up to 50 meV left. The size correction (after Kumagai and Oba) uses a static permittivity of 8 to 34 by axis. Of three sites it is on the one that is lowest at a charge of +1, by 0.13 and 0.45 eV in PBEsol. Its other charges were started only there, and on another site its levels may differ.", "Aligned by the mean electrostatic potential, HSE06's valence-band top lies 0.43 eV below r²SCAN+rVV10's, and its conduction-band bottom 0.19 eV above r²SCAN+rVV10's, whose gap is 3.78 eV with the supercell's settings. These values leave out spin–orbit coupling, which narrows the ground state's gap by 0.02 eV. Unless it is said below, a deep level stays put while those edges move, so its depth changes by that edge's shift.", "At a charge of +1, its nearest Sn (at first 2.07 Å away) moves about 0.3 Å outwards. At a charge of 0, with one unpaired electron and 61% of the atoms' spin on two Sn, one F atom nearby moves 2.0 Å, into the empty site (so that the vacancy is then on that atom's site), and then has 1 Sn at 2.08 Å and 2 Ba at 2.75 to 2.78 Å. At a charge of −1, its nearest Sn (at first 2.07 Å away) moves about 0.3 Å inwards.", "At a charge of 0 the defect can capture a hole from the valence-band top, which frees 3.50 eV. The atoms then rearrange, by 8.9 amu^½ Å in mass-weighted distance, and give 1.30 eV to phonons, so the emission peaks at 2.20 eV. Of that relaxation, 0.47 eV is the correction for the cell's size, mostly for the ions' polarisation beyond it. The motion and its forces are only those within the cell. An atom moves by 1.5 Å or more, so that distance is too long if a like site lies nearer. By the forces that set off that motion, the phonons' mean energy is 28 meV, and so the Huang–Rhys factor is 46. That makes the band 0.45 eV wide at half its height in the cold, and 0.64 eV at 300 K. The two states' parabolas cross 0.93 eV up, which is the classical barrier to capture without light. Any error in HSE06's gap passes into these energies. One pair of parabolas doesn't describe so long a move, so the phonons' energy, the Huang–Rhys factor and the barrier can't be trusted. The hole is taken from its band's edge, though by this method it first traps itself in this crystal, by 1.21 eV, which would lower the zero-phonon line by as much. In our tests in GaN, this method's emission peaks were 0.15 to 0.9 eV too low.", "F₂ is taken as no richer than at 1000 K and 1 bar, and all else is at 0 K. With the Fermi level less than 2.12 eV above the valence-band top its energy is below zero, so it would form until it had pushed the Fermi level back.", "The level (0/−1) lies inside r²SCAN's own conduction band, and would leave the gap if it moved with that edge to HSE06's. By this method, the last electron at a charge of −1 is bound hardly more deeply, if at all, than one that traps itself in the perfect crystal, which gains 0.48 eV with its self-interaction avoided. So it may belong or pass to the host, and that charge may not be stable. At a charge of 0 the vacancy has moved from the site that is named to a neighbouring one, which may be of another kind. Only the nearest neighbours are listed, so longer bonds may be left out. HSE06 often makes so wide a gap too narrow, by a few tenths of an eV or, in the widest, by over 2 eV, so levels may lie further from one edge or both than is given, and one just inside the true gap may be missed. The edges' error also passes into the formation energies of charged states, and of those with a shallow or localised carrier."]}, "run_times": {"this_property": ["Our DFT code, r²SCAN single point, 2 runs (12 atoms): 11 s (64 k-points) and 20 s (196 k-points) on 4 vCPUs (AMD EPYC).", "Our DFT code, r²SCAN single point with band energies, 5 runs (12 atoms): from 8 s (64 k-points, bands at 4 k-points) to 13 s (64 k-points, bands at 42 k-points) on 4 vCPUs (AMD EPYC), summing to 50 s.", "Our DFT code, HSE06 single point with band energies (12 atoms, 36 k-points, bands at 3 k-points): 40 s on 16 vCPUs (AMD EPYC).", "Our DFT code, r²SCAN DFPT Γ-point phonons, permittivity and Born charges with their ground state (12 atoms, 64 k-points, further k-points of its own for the field's response): 21 s on 16 vCPUs (AMD EPYC).", "pydefect, finite-size charge corrections, 8 runs: 2 to 3 s each on 4 vCPUs, summing to 17 s.", "Its runs, timed or not, include those on the perfect crystal, and any on an element, but not those behind its hull of competing phases."]}}